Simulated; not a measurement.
{"formula": "C17H14N2O", "space_group": "P-1", "property": "relaxed structure and formation energy", "method": {"name": "r²SCAN+rVV10", "program": "dft", "known_error": "On molecular and organic crystals with hydrogen in our tests, none with a Hubbard U, it put 14 formation energies 0.1 eV per atom below their measured enthalpies, and made volumes 5% too small, on average. Its competing phases and elements may have used any of our builds. Put on one zero, their energies agreed within 0.13 meV per atom in nine of ten, but about one magnetic run in fifty ended in another state."}, "notes": ["The hull is built from a list of measured and predicted phases of these elements, in the same method. Most of those were relaxed by a learned potential and then loosely by DFT, which in a few left the potential's cell as it was.", "The formation energy leaves out zero-point energy, which matters with so much hydrogen, and in our tests those of compounds rich in N–H bonds lay 0.06 to 0.19 eV per atom below their measured enthalpies.", "The cohesive energy is relative to free atoms, and not to free molecules.", "An organic compound can lie far above the hull and still keep, since its bonds change only over high barriers.", "The groups are judged by their atoms' distances, and leave out bonds to metals.", "A label such as C1 counts that element's sites, in the structure's order.", "The formation energy is relative to graphite, H₂ molecules, O₂ molecules and N₂ molecules.", "Our list of phases has no other structure of this formula, so none was compared.", "In a crystal of molecules, the gap in r²SCAN+rVV10 was typically 35 to 45% narrower than by G₀W₀ in our tests."], "values": {"formation_energy_eV_per_atom": -0.039, "energy_above_hull_meV_per_atom": 200, "cohesive_energy_eV_per_atom": 5.22, "band_gap_eV": 2.76, "gap_is_direct": true, "least_direct_gap_eV": 2.76, "density_g_per_cm3": 1.38, "volume_Å3_per_atom": 9.31, "magnetic_order": "none", "covalent_groups_of_non_metals_per_formula_unit": {"C17H14N2O": 1}, "dimensions_of_bonding": 0, "is_polar": false, "nearest_neighbours_Å": {"H–N": 1.02, "C–H": 1.08, "C–N": 1.16, "C–O": 1.23, "C–C": 1.36}, "neighbours": {"C1, C2, C3, C4, C9, C12, C13, C14, C15, C16 and C17": "1 H at 1.08 to 1.09 Å and 2 C at 1.36 to 1.44 Å (C–C–C 120 to 132°)", "C5, C7 and C8": "3 C at 1.36 to 1.50 Å", "C6": "1 N at 1.16 Å and 1 C at 1.41 Å (N–C–C 177°)", "C10": "2 H at 1.09 Å (108° apart), 1 N at 1.46 Å and 1 C at 1.50 Å (N–C–C 114°)", "C11": "1 O at 1.23 Å, 1 N at 1.34 Å and 1 C at 1.50 Å", "H1, H2, H3, H4, H5, H6, H7, H8, H9, H10, H11, H12 and H14": "1 C at 1.08 to 1.09 Å", "H13": "1 N at 1.02 Å, facing 1 N at 2.04 Å (N–H···N 156°)", "O": "1 C at 1.23 Å", "N1": "1 C at 1.16 Å", "N2": "1 H at 1.02 Å and 2 C at 1.34 and 1.46 Å (C–N–C 122°)"}, "lowest_mixture_of_other_formulas": [{"formula": "C", "share_of_atoms": 0.456}, {"formula": "CH4", "space_group": "I-43m", "share_of_atoms": 0.221, "formation_energy_eV_per_atom": -0.258, "structure_is_from": "the Materials Project"}, {"formula": "NH3·H2O", "space_group": "Pbca", "share_of_atoms": 0.206, "formation_energy_eV_per_atom": -0.675}, {"formula": "NH3", "space_group": "P2_13", "share_of_atoms": 0.118, "formation_energy_eV_per_atom": -0.365, "structure_is_from": "the Materials Project"}], "energy_above_that_mixture_meV_per_atom": 200}, "structure": {"cell": {"a": 5.682, "b": 9.704, "c": 11.869, "alpha": 93.99, "beta": 97.51, "gamma": 101.27}, "sites": [["C", "2i", -0.0063, 0.2346, 0.0708], ["C", "2i", 0.037, 0.2378, 0.601], ["C", "2i", 0.0335, 0.207, 0.1844], ["C", "2i", 0.144, 0.1983, -0.0048], ["C", "2i", 0.1582, 0.7203, 0.4539], ["C", "2i", 0.2092, 0.5848, 0.4342], ["C", "2i", 0.2285, 0.3096, 0.6898], ["C", "2i", 0.2232, 0.1425, 0.2235], ["C", "2i", 0.2477, 0.4462, 0.7434], ["C", "2i", 0.265, 0.1122, 0.3464], ["C", "2i", 0.3312, 0.8258, 0.5402], ["C", "2i", 0.3326, 0.133, 0.0335], ["C", "2i", 0.3719, 0.1052, 0.1469], ["C", "2i", 0.3809, 0.5721, 0.1397], ["C", "2i", 0.4087, 0.2339, 0.7244], ["C", "2i", 0.3978, 0.7072, 0.1916], ["C", "2i", 0.4415, 0.504, 0.8275], ["H", "2i", 0.0494, 0.1308, 0.5727], ["H", "2i", 0.0835, 0.7647, 0.7563], ["H", "2i", 0.1553, 0.7156, 0.9583], ["H", "2i", 0.1117, 0.5071, 0.7195], ["H", "2i", 0.1165, 0.2204, 0.9067], ["H", "2i", 0.1, 0.1124, 0.3843], ["H", "2i", 0.2298, 0.5245, 0.0742], ["H", "2i", 0.2605, 0.7674, 0.1669], ["H", "2i", 0.3093, 0.0084, 0.3523], ["H", "2i", 0.3936, 0.1287, 0.6828], ["H", "2i", 0.4496, 0.1045, 0.9746], ["H", "2i", 0.4576, 0.6099, 0.8677], ["H", "2i", 0.4329, 0.3104, 0.4363], ["H", "2i", 0.4798, 0.9449, 0.8229], ["O", "2i", 0.283, 0.9415, 0.5657], ["N", "2i", 0.2568, 0.4743, 0.4227], ["N", "2i", 0.4636, 0.2125, 0.4162]], "relaxed_in": "r²SCAN+rVV10", "before_relaxation": {"source": "a measured one from the Crystallography Open Database", "space_group": "P-1", "cell": {"a": 5.896, "b": 9.922, "c": 12.14, "alpha": 94.51, "beta": 99.54, "gamma": 98.9}, "sites": [["C", "2i", 0.0064, 0.2376, 0.0724], ["C", "2i", 0.0298, 0.2359, 0.5988], ["C", "2i", 0.0471, 0.2118, 0.1835], ["C", "2i", 0.1501, 0.2021, 0.0014], ["C", "2i", 0.1591, 0.7218, 0.4564], ["C", "2i", 0.2086, 0.5857, 0.4383], ["C", "2i", 0.2206, 0.3059, 0.6864], ["C", "2i", 0.233, 0.1496, 0.2251], ["C", "2i", 0.2386, 0.4384, 0.7386], ["C", "2i", 0.2758, 0.121, 0.3459], ["C", "2i", 0.3298, 0.8232, 0.5417], ["C", "2i", 0.3357, 0.1403, 0.0412], ["C", "2i", 0.3771, 0.1142, 0.1522], ["C", "2i", 0.3959, 0.5791, 0.1486], ["C", "2i", 0.3994, 0.2327, 0.7201], ["C", "2i", 0.4104, 0.7097, 0.1986], ["C", "2i", 0.4295, 0.4947, 0.8197], ["H", "2i", 0.0409, 0.1455, 0.5771], ["H", "2i", 0.0518, 0.7634, 0.7691], ["H", "2i", 0.1195, 0.7206, 0.9543], ["H", "2i", 0.1209, 0.4891, 0.7187], ["H", "2i", 0.1222, 0.2196, 0.9267], ["H", "2i", 0.1347, 0.1255, 0.3763], ["H", "2i", 0.2682, 0.5405, 0.0935], ["H", "2i", 0.292, 0.7596, 0.1776], ["H", "2i", 0.3082, 0.0283, 0.3491], ["H", "2i", 0.3904, 0.1437, 0.6872], ["H", "2i", 0.4339, 0.116, 0.9933], ["H", "2i", 0.4404, 0.5835, 0.8533], ["H", "2i", 0.444, 0.2994, 0.4353], ["H", "2i", 0.4967, 0.9276, 0.8216], ["O", "2i", 0.2818, 0.9357, 0.5677], ["N", "2i", 0.2529, 0.4777, 0.4283], ["N", "2i", 0.4688, 0.2158, 0.4166]]}}, "measured": ["Measured at 291 K: a = 5.896 Å, b = 9.922 Å, c = 12.140 Å, α = 94.51°, β = 99.54° and γ = 98.90° (Kang and Chen, Acta Crystallographica E, 2011; COD 2228910). The relaxed volume is 8.0% smaller. In the measured cell, the relaxed fractional coordinates put every atom but H within 0.14 Å of its measured place, and every H within 0.32 Å. A measured place of H is often rough, above all where it was found with X-rays, which hardly see H and put it too near the atom that it is bonded to."], "notes_on_the_results": {"notes": ["DFT reaches this structure both by itself and after a learned potential has taken the relaxation's first steps. No distortion of lower symmetry was looked for, except any that an order of spins or orbitals brings, so the crystal may be unstable against one.", "Its volume ends 8% smaller than in the measured structure from which it began. The calculation leaves out thermal and zero-point expansion.", "The strongest bonds, judged by their lengths, form separate C₁₇H₁₄ON₂ groups, and the shortest contact between those is H–N at 2.04 Å. Between atoms other than H it is N–N at 3.00 Å.", "No moments survive from a start with parallel spins.", "The band gap is direct, at the zone-boundary point k = (0.5, 0, 0). The conduction bands are as low at the zone-boundary point k = (0.5, 0, −0.5), to within 0.01 eV. Here k is in the reciprocal axes of the conventional cell."]}, "run_times": {"relaxation_and_ground_state": ["The learned potential PET-MAD, first guess at the structure, which DFT may not use (68 atoms): 58 s on 4 vCPUs (AMD EPYC).", "r²SCAN+rVV10 single point, 2 runs (68 atoms, 16 k-points, spin-polarised): 15 to 22 s each on 16 vCPUs (Intel Xeon).", "r²SCAN+rVV10 relaxation, 5 runs (68 atoms): from 14 s (16 k-points, 2 steps) to 49 s (16 k-points, 13 steps) on 16 vCPUs (Intel Xeon), summing to 2.5 min.", "r²SCAN+rVV10 single point with band energies, 2 runs (68 atoms, 16 k-points): 21 s (bands at 80 k-points) and 35 s (bands at 45 k-points) on 16 vCPUs (Intel Xeon).", "Together these used 69 vCPU-minutes."]}}